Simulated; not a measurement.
{"formula": "Pt2Te3", "space_group": "R-3m", "property": "lattice thermal conductivity", "of": {"temperature_K": 300}, "method": {"name": "the phonons' Boltzmann equation with three-phonon, four-phonon and isotope scattering but none by electrons, and wave-like tunnelling between branches, on forces from r²SCAN+rVV10", "program": "The DFT code, phono3py 4.13 and FourPhonon 1.3, with our own scripts for the force constants", "known_error": "In our test on six metals, against the lattice's part in published calculations that have the electrons' scattering, three came within 15% and three were about 2 to 4 times too high, and four carbides and nitrides that we checked for their high values were 4 to 9 times too high."}, "notes": ["The conductivity is a mean over directions, for the perfect lattice as it is at 0 K, whether or not that survives to this temperature.", "The force constants were fitted to the forces in 96 randomly displaced supercells, without the long-range forces of Born charges, which need a gap.", "The strongest bonds set the cubic forces' share, which says little of a loosely held atom.", "The carriers' medians are weighted by the heat that each mode carries, and that of the free path needn't be the product of the other two. These medians follow whichever modes still carry the heat, so more scattering can raise them.", "Branches are counted from the lowest at each wavevector.", "The phonons' mesh has 1,089 wavevectors, and a listed mode's share of the heat is that of all its equivalent wavevectors together. The modes nearest Γ also stand for the longer waves that the mesh misses, so their shares, and those of the lowest frequencies, depend on the mesh.", "Tunnelling between branches is in the conductivity, and is left out of the shares of the heat and of the medians.", "The grains' walls are taken to scatter every phonon.", "An element's sites are numbered in the order in which the structure lists them.", "The heat capacity and the diffusivity too are the vibrations' alone.", "The supercells' electrons are smeared by 0.2 eV, which weakens any anomaly that comes from the Fermi surface.", "Wavevectors q are in the reciprocal axes of the conventional cell.", "The values leave out spin–orbit coupling."], "caution": "Some of these results are doubtful; see the notes after them.", "values": {"conductivity_W_per_m_K": 10, "conductivity_by_axis_W_per_m_K": null, "isotopically_pure_conductivity_W_per_m_K": 11, "conductivity_in_100_nm_grains_W_per_m_K": 6.6, "frequency_below_which_heat_is_carried_in_100_nm_grains_cm-1": {"50%": 61, "90%": 99}, "percent_of_heat_by_the_lowest_three_branches_in_100_nm_grains": 33, "lattice_thermal_diffusivity_mm2_per_s": 6.2, "isochoric_heat_capacity_MJ_per_m3_K": 1.67, "heat_carriers": {"median_free_path_nm": 47, "median_speed_km_per_s": 1.7, "median_lifetime_ps": 23, "percent_of_heat_capacity_that_carries_half_the_heat": 6.1}, "frequency_below_which_heat_is_carried_cm-1": {"50%": 56, "90%": 92}, "percent_of_heat_by_frequency_cm-1": {"0 to 20": 9, "20 to 40": 22, "40 to 60": 27, "60 to 80": 23, "80 to 100": 12, "100 to 120": 3, "over 120": 4}, "percent_of_heat_by_branch": {"1": 13, "2": 14, "3": 11, "4": 7, "5": 12, "6": 12, "7 to 30": 31}, "modes_that_carry_the_most_heat": [{"branch": 6, "at": "q = (1/11, 0, 0)", "equivalent_wavevectors": 6, "frequency_cm-1": 35, "speed_km_per_s": 3.1, "lifetime_ps": 61, "percent_of_heat": 1.3}, {"branch": 6, "at": "q = (0, 1/11, 1/3)", "equivalent_wavevectors": 6, "frequency_cm-1": 34, "speed_km_per_s": 2.7, "lifetime_ps": 66, "percent_of_heat": 1.0}, {"branch": 2, "at": "q = (1/11, 0, 1/3)", "equivalent_wavevectors": 6, "frequency_cm-1": 17, "speed_km_per_s": 2.1, "lifetime_ps": 110, "percent_of_heat": 1.0}, {"branch": 2, "at": "q = (1/11, 0, 2/3)", "equivalent_wavevectors": 6, "frequency_cm-1": 17, "speed_km_per_s": 1.9, "lifetime_ps": 160, "percent_of_heat": 0.9}, {"branch": 5, "at": "q = (0, 1/11, 2/3)", "equivalent_wavevectors": 6, "frequency_cm-1": 33, "speed_km_per_s": 2.7, "lifetime_ps": 72, "percent_of_heat": 0.9}, {"branch": 5, "at": "q = (0, 1/11, 1)", "equivalent_wavevectors": 6, "frequency_cm-1": 34, "speed_km_per_s": 2.9, "lifetime_ps": 71, "percent_of_heat": 0.9}, {"branch": 2, "at": "q = (1/11, 0, 1)", "equivalent_wavevectors": 6, "frequency_cm-1": 17, "speed_km_per_s": 1.7, "lifetime_ps": 200, "percent_of_heat": 0.8}, {"branch": 2, "at": "q = (1/11, 0, 0)", "equivalent_wavevectors": 6, "frequency_cm-1": 19, "speed_km_per_s": 2.1, "lifetime_ps": 71, "percent_of_heat": 0.8}], "heat_capacity_weighted_anharmonic_linewidth_percent_of_frequency": 0.44, "cubic_forces_at_classical_thermal_displacements_percent_of_harmonic": 18, "four_phonon_percent_of_heat_carrying_phonons_scattering": 7, "tunnelling_percent_of_conductivity": 1}, "structure": {"cell": {"a": 4.012, "c": 51.682}, "sites": [["Pt", "6c", 0, 0, 0.0514], ["Pt", "6c", 0, 0, 0.1526], ["Te", "6c", 0, 0, 0.255], ["Te", "6c", 0, 0, 0.3585], ["Te", "6c", 0, 0, 0.4626]], "relaxed_in": "r²SCAN+rVV10", "starting_structure": "a calculated one from the Materials Project"}, "ground_state": {"method": "r²SCAN+rVV10", "program": "dft", "energy_above_hull_meV_per_atom": 0, "magnetic_order": "none"}, "notes_on_the_results": {"notes": ["Its phonons live so long that scattering by electrons, which is left out, may well dominate. So the conductivity may be several times too high, and fall too fast with temperature.", "The values by direction aren't settled, since the mesh of phonons is too coarse for them.", "In r²SCAN+rVV10 the crystal has no gap, or one of under 0.1 eV. Heat that electrons carry, which is most of a good metal's, is left out, and so is their scattering of phonons. In our test, InAs, InSb and black phosphorus, whose calculated gaps are under 0.1 eV, came within 13% of their measured conductivities. Cu, TiC and θ-TaN came within 15% of the lattice's part in published calculations that have that scattering, but W was 4 times as high. Al was about 2 to 3.5 times as high as published even without it. TiN, HfN, TaC and NbC, which were checked for their high values, were 4 to 9 times as high as published lattice parts.", "The conductivity would be 10% higher without four-phonon scattering, and 12% lower in the relaxation-time approximation.", "Our own correction for the longest sound waves, which phono3py's mesh samples poorly, gives 4% of the conductivity.", "By the fitted force constants, the lowest optical mode at Γ is 26 cm⁻¹, moving the atoms mostly perpendicular to c, with 54% of its kinetic energy on Pt (35% on Pt2 and 19% on Pt1) and 46% on Te (23% on Te3 and 12% on Te2); and the lowest mode of the waves that double the cell, at q = (0, 0, 3/2), is 16 cm⁻¹, moving the atoms mostly perpendicular to c, with 58% of its kinetic energy on Pt (49% on Pt2) and 42% on Te (32% on Te3). Under 40 cm⁻¹ the fit can be off by tens of cm⁻¹, and can hide a weak instability.", "A separate calculation of its harmonic spectrum, by frozen waves, found no imaginary mode at its own wavevectors.", "The remaining notes are on the crystal's structure and ground state.", "The crystal's relaxation began in space group C2/m with 10 atoms in the primitive cell, and ended within 0.03 Å of the higher symmetry of space group R-3m."]}, "run_times": {"this_property": ["Drawing of randomly displaced supercells: 1 s on 4 vCPUs (AMD EPYC).", "r²SCAN+rVV10 single point, 100 runs: from 21 s (40 atoms, 18 k-points) to 74 s (50 atoms, 24 k-points) on 16 vCPUs, summing to 70 min.", "phono3py and FourPhonon, phonon Boltzmann transport with three-phonon scattering and randomly sampled four-phonon processes, after a fit of force constants to given forces (10 atoms, 1,089 three-phonon q-points): 4.3 min on 16 vCPUs (AMD EPYC).", "Together these used 20 vCPU-hours."]}}